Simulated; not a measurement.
{"material": "amorphous Si₆₀Mg₄₀ oxynitride with 44% N", "family": "silicate glasses and oxynitrides", "design": {"base": "Si", "second": "Mg", "second_percent": 40, "third": null, "third_percent": 0, "fourth": null, "fourth_percent": 0, "nitrogen": 44}, "nominal_atomic_percent": {"Mg": 17.3, "N": 24.96, "O": 31.77, "Si": 25.96}, "method": "One cell of this glass, which learned potentials quenched from the melt and DFT then relaxed. One cell's values scatter about the glass's. Springs kept the hot anions from pairing. So fast a quench leaves more disorder than a real glass has, and the composition may really crystallise or unmix. VASP then calculated the cells in r²SCAN+rVV10 at one k-point, without spin. A cell counts as relaxed if no force is over 0.15 eV/Å. A learned potential proposes how the ions follow a strain or a field, and directions in which it slides are pinned. That can leave one cell's modulus a fifth too high. The moduli are Voigt's averages, an upper bound. Neighbours are counted within 1.32 times the cation's usual distance to its three nearest anions, and their means are over the cations. The mean bond length averages each kind of bond's median. The formation energy is from the elements' crystals and molecules, whose runs had their own cutoff and k-meshes, with no correction. The electrons' responses are plain r²SCAN's. The spectrum is of independent electrons on a finer mesh, with the empty bands raised by HSE06's shift. Tauc's line is fitted where α is 30,000 to 200,000 per cm, and no gap is given where it ends well below the cells' lowest transitions. The index is at 633 nm, from ε∞ in a finite field, with that spectrum's dispersion.", "check_against_measurements": {"summary": "Against measurements on dense films and bulk glasses of oxides and oxynitrides, this method's mean error, and its root-mean-square error in a change, were: density 1% low and 5% (45 cases); Young's modulus 18% low and 21% (29 cases); index 1% high and 3% (34 cases); dielectric constant κ 3% low and 37% (76 cases); Tauc gap 13% low and 23% (31 cases, and 1 with no value). Over amorphous materials of all sorts, they were 1% high and 2% for 50 bond lengths, and 1% high and 13% for 53 coordination numbers. No formation energy or thermal conductivity was compared.", "properties": {"density": {"bar": "met", "least_change_taken_as_resolved": "12%"}, "Young's modulus": {"bar": "missed, with an error in a change of 21% (23% among films), against a bar of 11% and 64% for predicting no change", "least_change_taken_as_resolved": "26%"}, "refractive index": {"bar": "missed, with an error in a change of 4.1% among films, against a bar of 3.5% and 19% for predicting no change", "least_change_taken_as_resolved": "7%"}, "dielectric constant κ": {"bar": "missed, with an error in a change of 37% (45% among films), against a bar of 15% and 90% for predicting no change", "least_change_taken_as_resolved": "45%"}, "Tauc gap": {"bar": "missed, with an error in a change of 23%, against a bar of 9% and 39% for predicting no change", "least_change_taken_as_resolved": "26%"}, "mean bond length": {"bar": "missed, with an error in a change of 2.7% among films, against a bar of 2% and 22% for predicting no change", "least_change_taken_as_resolved": "4%"}, "mean coordination number": {"bar": "missed, with an error in a change of 13% (15% among films), against a bar of 10% and 69% for predicting no change", "least_change_taken_as_resolved": "17%"}}}, "atoms_in_the_cell": {"Mg": 17, "N": 24, "O": 31, "Si": 25}, "density_g_per_cm3": 2.794, "youngs_modulus_gpa": 130.075, "mean_coordination": 4.31, "mean_bond_length_angstrom": 1.872, "formation_energy_ev_per_atom": -2.108, "static_dielectric_constant": 8.351, "refractive_index": 1.763, "tauc_gap_ev": 5.166, "bulk_modulus_gpa": 90.094, "shear_modulus_gpa": 51.643, "electronic_dielectric_constant": 3.042, "hse06_gap_between_levels_at_gamma_ev": 4.598, "failures": [], "structure_from_the_learned_potential": {"cubic_cell_side_angstrom": 10.53, "positions_angstrom": {"Mg": [[0.598, 5.956, 0.736], [5.966, 5.472, 9.809], [1.723, 6.749, 6.386], [3.419, 8.711, 3.283], [5.517, 8.887, 5.384], [8.732, 5.927, 9.311], [0.162, 0.44, 5.333], [8.719, 7.123, 2.314], [8.906, 3.291, 10.526], [3.608, 3.667, 3.901], [6.885, 4.243, 7.55], [9.381, 0.387, 2.739], [2.866, 6.08, 9.401], [3.167, 9.009, 6.677], [6.434, 0.399, 10.196], [3.269, 0.737, 0.764], [8.226, 9.633, 7.603]], "N": [[2.632, 5.118, 0.796], [7.053, 7.295, 9.229], [7.213, 8.326, 1.54], [7.059, 0.495, 2.048], [9.868, 4.044, 3.631], [4.298, 0.093, 6.603], [6.313, 9.806, 8.39], [0.625, 1.554, 3.628], [7.239, 5.077, 3.461], [0.118, 6.179, 5.328], [2.893, 2.494, 10.121], [5.306, 1.621, 8.965], [7.688, 3.243, 1.834], [9.169, 1.556, 9.389], [4.599, 4.395, 8.484], [3.895, 4.862, 5.667], [2.005, 5.122, 7.797], [2.814, 2.507, 2.262], [7.78, 5.688, 6.196], [9.181, 0.816, 6.615], [4.975, 9.881, 0.802], [3.116, 7.685, 5.043], [5.415, 5.267, 1.166], [7.812, 2.215, 4.236]], "O": [[9.106, 7.026, 0.343], [3.271, 2.612, 7.237], [6.424, 1.42, 6.475], [5.505, 3.009, 2.941], [5.658, 6.842, 4.769], [3.664, 7.554, 1.51], [1.628, 4.407, 3.688], [0.317, 9.794, 9.179], [2.657, 10.376, 2.693], [10.179, 0.212, 1.061], [7.575, 4.404, 9.41], [8.271, 3.017, 6.974], [8.135, 7.431, 4.189], [1.356, 7.283, 10.081], [7.337, 9.485, 5.657], [4.485, 7.622, 9.587], [5.012, 7.866, 7.106], [0.057, 6.407, 2.58], [10.426, 4.664, 9.815], [9.635, 9.63, 4.227], [8.455, 9.541, 9.881], [3.918, 5.656, 3.274], [5.326, 9.251, 3.446], [2.701, 9.456, 10.186], [9.929, 5.828, 7.784], [1.769, 0.312, 6.324], [3.168, 1.796, 4.687], [1.918, 8.179, 7.817], [0.624, 3.384, 1.354], [0.171, 3.109, 7.678], [9.221, 8.063, 6.498]], "Si": [[4.072, 6.319, 4.835], [7.87, 8.095, 0.018], [3.43, 4.374, 7.178], [4.014, 8.631, 0.271], [5.787, 8.187, 8.466], [2.3, 1.28, 3.3], [3.098, 1.2, 6.238], [5.541, 0.594, 7.626], [7.128, 6.182, 4.751], [6.301, 4.335, 2.186], [1.481, 8.673, 9.293], [6.149, 9.547, 2.072], [9.435, 2.065, 7.8], [9.341, 6.348, 6.341], [4.103, 2.758, 8.996], [3.896, 5.856, 1.647], [8.614, 8.742, 5.08], [9.742, 0.097, 10.089], [2.313, 3.404, 0.892], [6.828, 1.946, 2.769], [0.47, 4.595, 8.276], [7.886, 1.753, 5.918], [8.304, 3.713, 3.458], [0.672, 3.145, 3.014], [0.303, 5.451, 3.873]]}}, "structure_relaxed_by_dft": {"cubic_cell_side_angstrom": 10.5, "positions_angstrom": {"Mg": [[0.589, 5.947, 0.732], [5.964, 5.437, 9.778], [1.718, 6.728, 6.369], [3.393, 8.683, 3.265], [5.49, 8.881, 5.373], [8.723, 5.902, 9.297], [0.156, 0.42, 5.309], [8.838, 7.299, 2.323], [8.909, 3.283, 0.007], [3.599, 3.648, 3.896], [6.875, 4.228, 7.529], [9.351, 0.405, 2.728], [2.866, 6.062, 9.373], [3.129, 8.989, 6.627], [6.438, 0.383, 10.172], [3.253, 0.729, 0.758], [8.215, 9.595, 7.599]], "N": [[2.613, 5.102, 0.784], [7.032, 7.259, 9.207], [7.212, 8.309, 1.55], [7.052, 0.488, 2.014], [9.83, 4.053, 3.633], [4.293, 0.083, 6.576], [6.299, 9.764, 8.359], [0.596, 1.545, 3.623], [7.146, 5.006, 3.531], [0.112, 6.187, 5.319], [2.87, 2.481, 10.089], [5.294, 1.604, 8.953], [7.664, 3.243, 1.846], [9.155, 1.552, 9.364], [4.597, 4.372, 8.467], [3.921, 4.833, 5.645], [2.014, 5.11, 7.759], [2.766, 2.516, 2.266], [7.741, 5.704, 6.207], [9.156, 0.793, 6.606], [4.959, 9.848, 0.796], [3.086, 7.654, 5.02], [5.4, 5.257, 1.158], [7.799, 2.173, 4.217]], "O": [[9.104, 7.014, 0.348], [3.261, 2.592, 7.213], [6.398, 1.435, 6.464], [5.456, 2.963, 2.904], [5.632, 6.856, 4.741], [3.639, 7.53, 1.505], [1.625, 4.399, 3.703], [0.298, 9.76, 9.125], [2.643, 10.344, 2.662], [10.159, 0.167, 1.064], [7.574, 4.376, 9.387], [8.26, 3.006, 6.939], [8.116, 7.402, 4.173], [1.353, 7.266, 10.052], [7.307, 9.489, 5.622], [4.46, 7.592, 9.554], [4.993, 7.827, 7.078], [0.097, 6.415, 2.577], [10.415, 4.646, 9.781], [9.608, 9.577, 4.183], [8.418, 9.511, 9.853], [3.907, 5.622, 3.26], [5.296, 9.247, 3.439], [2.686, 9.439, 10.138], [9.913, 5.821, 7.767], [1.764, 0.288, 6.292], [3.15, 1.785, 4.669], [1.909, 8.155, 7.784], [0.59, 3.383, 1.352], [0.189, 3.097, 7.633], [9.184, 8.062, 6.493]], "Si": [[4.059, 6.299, 4.813], [7.84, 8.059, 0.021], [3.439, 4.352, 7.152], [3.993, 8.608, 0.267], [5.768, 8.149, 8.437], [2.271, 1.271, 3.286], [3.093, 1.189, 6.216], [5.526, 0.586, 7.607], [7.09, 6.17, 4.748], [6.267, 4.322, 2.194], [1.47, 8.651, 9.258], [6.129, 9.519, 2.067], [9.422, 2.055, 7.773], [9.308, 6.344, 6.332], [4.098, 2.745, 8.985], [3.878, 5.834, 1.637], [8.577, 8.721, 5.064], [9.71, 0.092, 10.059], [2.278, 3.396, 0.88], [6.806, 1.932, 2.745], [0.483, 4.583, 8.24], [7.864, 1.725, 5.897], [8.269, 3.702, 3.481], [0.667, 3.142, 3.019], [0.308, 5.45, 3.872]]}}, "run_times": ["melt and quench on the learned potential PET-MAD-S 1.6 (with VASP's single points, to correct its pressure), 6 runs (97 to 104 atoms): 6,224 to 9,276 s each on 4 vCPUs (AMD EPYC).", "r²SCAN+rVV10 relaxation in VASP, 6 runs (97 to 104 atoms): 316 to 969 s each on 16 vCPUs (AMD EPYC).", "r²SCAN response to a field in VASP, 4 runs (97 to 104 atoms): 588 to 2,348 s each on 16 vCPUs (AMD EPYC).", "r²SCAN+rVV10 force constants in VASP, 4 runs (97 to 104 atoms): 449 to 1,016 s each on 16 vCPUs (AMD EPYC, Intel Xeon).", "r²SCAN+rVV10 elastic constants in VASP, 6 runs (97 to 104 atoms): 409 to 961 s each on 16 vCPUs (AMD EPYC).", "HSE06 levels in VASP, 4 runs (97 to 104 atoms): 154 to 231 s each on 16 vCPUs (AMD EPYC).", "r²SCAN optical spectrum in VASP, 4 runs (97 to 104 atoms): 314 to 668 s each on 16 vCPUs (AMD EPYC, Intel Xeon)."]}